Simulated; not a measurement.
{"formula": "Ca3Pd2Al2", "space_group": "Pbcm", "property": "electric field gradients and quadrupole couplings", "method": {"name": "r²SCAN", "program": "our DFT code", "known_error": "In our tests on 74 crystals, 83 quadrupole couplings of various elements lay typically 10% from the measured ones, and within 25% four times in five, though small ones can be far off."}, "notes": ["The gradients are for atoms at rest. Vzz is the tensor's principal value of largest size. A coupling is the size of eQVzz/h, for the isotope's tabulated quadrupole moment Q (Stone, IAEA, INDC(NDS)-0833, 2021). A site's number counts its element's sites in the structure's order.", "The gradient at Pd is what is left of large parts that cancel. In our repeats of gradients over 0.3 × 10²¹ V/m² that passed our other checks, our DFT code's and VASP's sizes differed by over a quarter at 3 of 36 sites of Pd and 12 of 55 of Pt."], "caution": "Some of these results are doubtful; see the notes after them.", "structure": {"cell": {"a": 5.911, "b": 7.982, "c": 13.849}, "sites": [["Ca", "4d", 0.1365, 0.2379, 0.25], ["Ca", "8e", 0.3581, 0.6063, 0.5978], ["Pd", "8e", 0.1339, 0.5297, 0.0912], ["Al", "4c", 0.1122, 0.25, 0], ["Al", "4d", 0.3424, 0.5883, 0.25]], "relaxed_in": "r²SCAN", "starting_structure": "a calculated one from the Alexandria database"}, "values": {"sites": {"Ca1": {"Vzz_1e21_V_per_m2": 1.96, "asymmetry": 0.66, "isotope": "43Ca", "quadrupole_coupling_size_MHz": 1.94, "highest_NQR_line_MHz": 0.396}, "Ca2": {"Vzz_1e21_V_per_m2": -2.79, "asymmetry": 0.96, "isotope": "43Ca", "quadrupole_coupling_size_MHz": 2.75, "highest_NQR_line_MHz": 0.53}, "Pd": {"Vzz_1e21_V_per_m2": 10.1, "asymmetry": 0.91, "isotope": "105Pd", "quadrupole_coupling_size_MHz": 161, "highest_NQR_line_MHz": 43.2}, "Al1": {"Vzz_1e21_V_per_m2": -1.79, "asymmetry": 0.13, "Vzz_axis": "at 21° to its shortest bond (to Pd)", "isotope": "27Al", "quadrupole_coupling_size_MHz": 6.33, "highest_NQR_line_MHz": 1.89}, "Al2": {"Vzz_1e21_V_per_m2": 2.81, "asymmetry": 0.51, "Vzz_axis": "at 87° to its shortest bond (to Pd)", "isotope": "27Al", "quadrupole_coupling_size_MHz": 9.97, "highest_NQR_line_MHz": 2.86}}}, "ground_state": {"method": "r²SCAN", "program": "our DFT code", "energy_above_hull_meV_per_atom": 0, "magnetic_order": "none"}, "notes_on_the_results": {"notes": ["By Löwdin's projections, Al1's p orbital along the axis of Vzz holds 0.83 electrons, and the two across it 0.84 each on average; Al2's p orbital along the axis of Vzz holds 0.79 electrons, and the two across it 0.94 each on average. These counts move charge from anions to cations, so they compare only between sites with like neighbours, and to about 0.03 electron. In our tests an imbalance of under 0.2 electron followed the gradient poorly.", "At Ca1, Ca2 and Pd, a coarser mesh of k-points may change the gradient by up to a quarter, or by 0.04 × 10²¹ V/m² where it is small.", "Where the asymmetry is near 1, Vzz's sign and axis say little."]}, "run_times": {"this_property": ["Our DFT code, r²SCAN single point with electric field gradients, 2 runs (28 atoms): 16 s (80 k-points) and 24 s (168 k-points) on 16 vCPUs (AMD EPYC).", "Our DFT code, r²SCAN single point (28 atoms, 140 k-points): 41 s on 16 vCPUs (AMD EPYC).", "Together these used 22 vCPU-minutes."]}}